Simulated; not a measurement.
{"material": "amorphous ZnSnO₃", "defect": "H in place of O", "method": "These results are calculated by density functional theory, in the hybrid HSE06 unless a key names another functional. The film is modelled by 6 periodic cells, with no surface, which were chosen from 8 for a low energy and a wide gap. First the learned potential PET-MAD-S 1.6 quenched them from the melt at about 60 K/ps, with springs to keep hot anions from pairing. r²SCAN then aged each by keeping whichever of over 100 local disturbances lowered it, and r²SCAN+rVV10 relaxed it to zero stress. Plain r²SCAN then relaxed its atoms once more. Each site is a random O atom of a cell. The film only relaxes about the defect, and isn't melted or annealed with it, so an impurity that was there during growth may be bonded otherwise. Our plane-wave PAW DFT code relaxed each charge at fixed volume and spin, first in r²SCAN (500 eV) from distorted starts and from the neighbouring charges' structures, and then in HSE06 (450 eV) from the best of those, at the k-point (¼, ¼, ¼), with Γ too for the band edges. Spin–orbit coupling and zero-point motion are left out. Charged cells have Kumagai and Oba's correction, and vertical levels that of Gake et al., both in our own code, with the film's dielectric constants from perturbation theory in r²SCAN, at Γ in one to three of its cells.", "known_error": "In our tests, mostly on vacancies, H and main-group guests in oxides and nitrides, a site's thermodynamic level in HSE06 moved by 0.05 eV in VASP at the same structures (root mean square), by 0.2 in a cell four times as large, and by 0.2 with 60% more starts, which moved a mean of six sites by 0.1. Most hardly moved, and a few by 1 eV or more. Those starts moved HSE06's vertical levels by 0.4 eV, and formation energies in both HSE06 and r²SCAN by 0.2, apart from two sites in Si₃N₄. Where we compared them, HSE06's gaps of such cells lay from about 1.5 eV under measured ones (SiO₂ and AlN) to about 1 over (Nb₂O₅), so whether a level near an edge is in a real film's gap isn't settled.", "check_against_measurements": "In HSE06, eleven vertical levels in amorphous oxides were 0.9 eV from measured absorption, photoemission and detrapping energies (root mean square), which misses our bar of 0.6, though an absorption also has the attraction that these leave out. The error in a change was 1.2 eV, against 2.1 for predicting none. HSE06's thermodynamic levels in two silicate glasses failed against redox potentials in melts: under 80% of pairs were in order, and changes were worse than predicting none. A melt compensates each charge and these cells don't, and the errors follow the defect's charge, by about 1 eV for each unit.", "definitions": "A level is the Fermi level at which two relaxed charges are equal in energy, whatever barrier lies between them. A vertical level keeps the atoms of its first charge, and has no attraction between electron and hole. Each method's edges are its own highest filled and lowest empty levels of the same cell with nothing added. They can be tail states, and they and the film's own traps can lie on the miscoordinated atoms that a fast quench leaves. U is the level at which a charge gains an electron less that at which it loses one. It is given only at sites where every carrier is on or beside the defect, so its mean needn't be the difference of the mean levels. A carrier counts as spread if under about half of it lies in a sphere of 15 atoms' volume. So small a cell can't hold a shallow, hydrogen-like state. A state with no unpaired electron is spin-restricted. Each method has its own state of each charge, which is the lowest that it found, except that one with a spread carrier has to be 0.7 eV lower to count, and one with a carrier trapped elsewhere 0.5 eV. Charges that weren't tried can be lower, as the film itself can trap further carriers. A bond is any contact within 0.45 Å of the covalent radii's sum that no third atom bridges at over 80°. Formation energies have the Fermi level at the method's own valence edge, and exchange atoms with H₂ molecules and O₂ molecules. They leave out what the glass itself gained, where undoing the defect shows a gain. An atom's spin or share is that in its Voronoi cell.", "charges_tried": ["+1", "0", "−1"], "site": "2 of 6", "place_angstrom": [5.93, 1.9, 8.03], "bonds_of_the_O_that_was_there_in_r2scan": "Zn at 1.87, Sn at 1.99, Sn at 2.12 Å", "the_host_cells_atoms_by_number_of_bonds_in_r2scan": {"O": {"3": 45, "4": 18}, "Sn": {"5": 6, "6": 15}, "Zn": {"3": 1, "4": 16, "5": 4}}, "structure_before_relaxing_made_from_the_r2scan_host": {"lattice_angstrom": [[10.832, 0.157, 0.045], [0.161, 10.828, 0.126], [0.05, 0.124, 10.786]], "positions_angstrom": {"O1": [7.28, -0.57, 0.47], "O2": [10.28, 3.53, 4.04], "O3": [2.62, 6.85, 2.33], "O4": [10.74, 2.54, 8.62], "O5": [5.34, 1.03, 0.39], "O6": [4.28, 2.23, 5.21], "O7": [0.46, 10.65, 7.97], "O8": [9.92, 6.3, 5.51], "O9": [4.39, 8.04, 4.31], "O10": [1.92, 6.47, 4.87], "O11": [2.83, 9.47, 8.55], "O12": [0.17, 2.83, 1.3], "O13": [7.66, 4.17, 1.11], "O14": [9.12, 6.74, 0.62], "O15": [7.57, 5.59, 3.53], "O16": [1.75, 1.35, 4.8], "O17": [0.41, 8.41, 3.28], "O18": [4.75, 5.29, 4.32], "O19": [4.87, 3.87, 10.19], "O20": [6.71, 4.65, 6.32], "O21": [9.94, 0.94, 10.78], "O22": [2.7, 4.18, 1.03], "O23": [7.06, 5.13, 9.09], "O24": [1.08, 6.51, 10.76], "O25": [10.76, 5.83, 2.49], "O26": [9.7, 0.95, 5.51], "O27": [4.84, 3.27, 2.33], "O28": [9.82, 4.44, -0.44], "O29": [8.26, 7.7, 7.91], "O30": [2.02, 3.95, 3.64], "O31": [3.64, 6.99, 9.78], "O32": [3.99, 10.4, 5.9], "O33": [1.18, 4.23, 6.24], "O34": [2.93, 9.92, 3.08], "O35": [1.48, 7.09, 7.54], "O36": [-1.18, 8.91, 6.09], "O37": [4.21, 9.32, 0.66], "O38": [2.71, 1.56, 2.23], "O39": [9.89, 5.79, 8.17], "O40": [9.67, 9.1, 1.05], "O41": [6.54, 8.41, 2.37], "O42": [10.62, 8.41, 9.11], "O43": [4.95, 7.73, 7.36], "O44": [5.39, 0.21, 3.29], "O45": [6.78, 7.31, 10.35], "O46": [8.55, 10.86, 8.56], "O47": [5.07, 6.04, 1.7], "O48": [1.81, 4.07, 9.32], "O49": [3.94, 4.8, 7.3], "O50": [1.45, 9.39, 5.44], "O51": [8.63, 10.2, 3.62], "O52": [1.51, 9.02, 11.17], "O53": [6.7, 10.35, 6.12], "O54": [0.16, 11.2, 2.95], "O55": [2.75, 1.19, 10.45], "O56": [2.77, 1.43, 7.46], "O57": [6.71, 7.42, 5.26], "O58": [8.24, 1.8, 1.86], "O59": [7.07, 2.43, 4.32], "O60": [7.81, 2.42, 9.65], "O61": [5.51, -0.72, 8.87], "O62": [8.64, 2.92, 6.92], "Sn63": [5.4, 8.87, 5.83], "Sn64": [10.45, 10.08, 4.61], "Sn65": [9.1, 2.76, 0.29], "Sn66": [3.53, 0.73, 3.95], "Sn67": [3.55, 4.93, 2.71], "Sn68": [5.7, 10.12, 1.67], "Sn69": [0.89, 2.21, 3.1], "Sn70": [9.3, 10.88, 1.84], "Sn71": [7.09, 3.52, 8.0], "Sn72": [5.95, 6.79, 3.45], "Sn73": [2.37, 8.17, 3.92], "Sn74": [1.81, 7.9, 9.37], "Sn75": [9.7, 1.3, 7.5], "Sn76": [2.15, 10.49, 6.96], "Sn77": [0.85, 4.44, 0.28], "Sn78": [6.75, 0.69, 9.56], "Sn79": [0.47, 5.12, 4.43], "Sn80": [0.2, 7.51, 1.44], "Sn81": [3.96, 2.6, 11.47], "Sn82": [10.29, 7.51, 7.21], "Sn83": [8.54, 6.44, 9.51], "Zn84": [8.84, 2.72, 4.95], "Zn85": [5.46, 8.07, 9.18], "Zn86": [2.52, 2.88, 5.98], "Zn87": [5.37, 5.97, 6.77], "Zn88": [6.1, 5.05, 0.19], "Zn89": [3.61, 4.97, 9.21], "Zn90": [3.83, 7.4, 0.88], "Zn91": [5.63, 3.63, 4.93], "Zn92": [4.76, 1.12, 6.81], "Zn93": [10.32, 10.14, 9.84], "Zn94": [1.72, 2.03, 9.06], "Zn95": [7.82, 8.21, 0.88], "Zn96": [8.82, 5.42, 2.09], "Zn97": [2.51, 5.79, 6.59], "Zn98": [2.32, 10.43, 1.28], "Zn99": [7.88, -1.35, 7.1], "Zn100": [8.05, 5.95, 5.42], "Zn101": [3.93, 10.55, 9.74], "Zn102": [11.06, 4.34, 8.01], "Zn103": [6.79, 3.03, 2.44], "Zn104": [7.26, 11.3, 4.49], "H105": [5.93, 1.9, 8.03]}}, "gap_in_hse06_ev": 2.52, "gap_in_r2scan_ev": 1.28, "levels": [{"charges": "+1/0", "above_valence_edge_in_hse06_ev": null, "below_conduction_edge_in_hse06_ev": null, "notes_on_hse06": ["Here there is no value, as a carrier is spread over the cell at charge 0."]}, {"charges": "0/−1", "above_valence_edge_in_hse06_ev": null, "below_conduction_edge_in_hse06_ev": null, "notes_on_hse06": ["Here there is no value, as a carrier is spread over the cell at charge 0."]}, {"charges": "+1/−1", "above_valence_edge_in_hse06_ev": 2.81, "below_conduction_edge_in_hse06_ev": -0.3, "above_valence_edge_in_r2scan_ev": 1.85, "notes_on_hse06": ["Here it lies above the conduction edge, so charge −1 is at best metastable."]}], "states_in_hse06": [{"charge": "+1", "unpaired_electrons": 0, "lowest_of_the_charges_tried_at_fermi_levels": "throughout the gap", "formation_energy_in_hse06_ev": 0.24, "formation_energy_in_r2scan_ev": 1.31, "correction_included_in_hse06_ev": 0.0, "bonds_of_the_added_H": "Sn at 1.70, Zn at 1.92 Å", "unpaired_electrons_tried_in_either_method": [0], "starts": {"HSE06": 1, "r²SCAN": 7}, "largest_force_ev_per_angstrom": 0.021, "relaxed_positions_of_atoms_that_moved_over_0.15_angstrom": {"O1": [7.24, -0.42, 0.84], "O5": [5.09, 0.83, 0.52], "O11": [2.96, 9.46, 8.65], "O13": [7.64, 4.0, 1.16], "O14": [8.27, 6.63, 0.38], "O17": [0.53, 8.53, 3.31], "O19": [4.81, 3.7, 10.13], "O20": [6.81, 4.78, 6.36], "O24": [0.91, 6.5, 10.76], "O25": [10.6, 5.98, 2.48], "O26": [9.85, 1.02, 5.5], "O29": [8.37, 7.39, 7.81], "O30": [1.96, 4.04, 3.52], "O33": [1.29, 4.3, 6.15], "O34": [3.21, 9.93, 2.88], "O35": [1.58, 7.29, 7.46], "O36": [-1.09, 8.98, 6.21], "O37": [4.43, 9.11, 0.34], "O39": [10.28, 5.78, 8.21], "O40": [9.64, 8.92, 1.12], "O41": [6.41, 8.31, 2.23], "O43": [5.1, 7.89, 7.36], "O44": [5.43, 0.14, 3.45], "O45": [6.84, 9.13, 9.58], "O49": [4.01, 4.99, 7.3], "O50": [1.57, 9.51, 5.39], "O51": [8.74, 10.2, 3.73], "O53": [6.8, 10.3, 6.25], "O54": [0.3, 11.16, 2.83], "O55": [2.51, 1.22, 10.58], "O58": [8.42, 1.78, 2.01], "O60": [7.58, 2.28, 9.69], "O61": [5.2, 0.49, 8.61], "O62": [8.5, 2.77, 6.96], "Sn68": [5.44, 10.01, 1.83], "Sn78": [6.82, 0.36, 9.74], "Sn80": [0.38, 7.57, 1.55], "Sn83": [8.76, 6.15, 9.39], "Zn85": [5.04, 8.4, 9.2], "Zn87": [5.55, 6.09, 6.99], "Zn88": [6.07, 4.69, 0.27], "Zn91": [5.68, 3.72, 5.04], "Zn94": [1.58, 1.92, 9.05], "Zn95": [7.66, 8.4, 0.57], "Zn96": [8.71, 5.49, 1.97], "Zn98": [1.92, 10.62, 1.44], "Zn99": [7.76, -1.58, 7.45], "Zn101": [3.88, 10.75, 9.9], "Zn102": [11.19, 4.2, 7.85], "Zn103": [6.82, 2.87, 2.53], "Zn104": [7.33, 11.28, 4.62], "H105": [5.54, 2.74, 7.64]}}, {"charge": "0", "unpaired_electrons": 1, "carriers": "some spread over the cell", "bonds_of_the_added_H": "Sn at 1.70, Zn at 1.90 Å", "atoms_with_most_spin": [{"atom": "Sn76", "spin": 0.02, "from_the_added_atom_angstrom": 4.7, "bonds": "O at 1.99, O at 2.00, O at 2.01, O at 2.03, O at 2.11 Å"}], "unpaired_electrons_tried_in_either_method": [1], "starts": {"HSE06": 3, "r²SCAN": 17}, "largest_force_ev_per_angstrom": 0.019, "relaxed_positions_of_atoms_that_moved_over_0.15_angstrom": {"O1": [7.23, -0.42, 0.86], "O5": [5.09, 0.83, 0.53], "O11": [2.96, 9.46, 8.65], "O13": [7.63, 4.0, 1.17], "O14": [8.26, 6.63, 0.4], "O17": [0.53, 8.52, 3.32], "O19": [4.81, 3.69, 10.14], "O20": [6.81, 4.79, 6.37], "O24": [0.91, 6.5, 10.76], "O25": [10.6, 5.97, 2.48], "O26": [9.85, 1.02, 5.51], "O29": [8.36, 7.39, 7.81], "O30": [1.96, 4.04, 3.53], "O34": [3.23, 9.92, 2.87], "O35": [1.58, 7.28, 7.47], "O36": [-1.09, 8.99, 6.23], "O37": [4.43, 9.1, 0.34], "O39": [10.26, 5.78, 8.2], "O40": [9.63, 8.92, 1.12], "O41": [6.4, 8.31, 2.23], "O43": [5.11, 7.89, 7.36], "O44": [5.44, 0.13, 3.47], "O45": [6.85, 9.12, 9.59], "O49": [4.01, 4.99, 7.31], "O50": [1.58, 9.5, 5.39], "O51": [8.73, 10.2, 3.75], "O53": [6.81, 10.31, 6.28], "O54": [0.3, 11.15, 2.84], "O55": [2.5, 1.21, 10.58], "O57": [6.76, 7.51, 5.14], "O58": [8.41, 1.78, 2.03], "O60": [7.57, 2.29, 9.7], "O61": [5.2, 0.47, 8.62], "O62": [8.5, 2.77, 6.97], "Sn68": [5.42, 10.0, 1.85], "Sn78": [6.81, 0.36, 9.75], "Sn80": [0.37, 7.57, 1.55], "Sn83": [8.75, 6.16, 9.39], "Zn85": [5.04, 8.4, 9.21], "Zn87": [5.55, 6.09, 7.02], "Zn88": [6.07, 4.7, 0.28], "Zn91": [5.68, 3.72, 5.05], "Zn94": [1.58, 1.92, 9.06], "Zn95": [7.65, 8.4, 0.58], "Zn96": [8.7, 5.49, 1.98], "Zn98": [1.91, 10.63, 1.45], "Zn99": [7.75, -1.57, 7.47], "Zn101": [3.87, 10.74, 9.91], "Zn102": [11.18, 4.2, 7.86], "Zn103": [6.81, 2.87, 2.54], "Zn104": [7.33, 11.28, 4.63], "H105": [5.55, 2.73, 7.63]}}, {"charge": "−1", "unpaired_electrons": 0, "carriers": "on or beside the defect", "formation_energy_in_hse06_ev": 5.86, "formation_energy_in_r2scan_ev": 5.0, "correction_included_in_hse06_ev": 0.17, "bonds_of_the_added_H": "Sn at 1.75, Zn at 1.92 Å", "shortest_new_or_shortened_unbridged_contacts_between_the_films_cations": ["Sn71–Sn83 at 2.82 Å"], "unpaired_electrons_tried_in_either_method": [0, 2], "starts": {"HSE06": 1, "r²SCAN": 27}, "largest_force_ev_per_angstrom": 0.016, "relaxed_positions_of_atoms_that_moved_over_0.15_angstrom": {"O1": [7.27, -0.42, 0.85], "O4": [10.58, 2.56, 8.58], "O5": [5.09, 0.8, 0.54], "O7": [0.57, 10.77, 7.98], "O13": [7.51, 4.02, 1.06], "O14": [8.43, 6.62, 0.28], "O19": [4.76, 3.67, 10.15], "O20": [6.78, 4.88, 6.35], "O23": [6.24, 6.17, 9.41], "O24": [0.9, 6.5, 10.77], "O25": [10.59, 5.93, 2.49], "O26": [9.89, 1.0, 5.42], "O28": [9.71, 4.35, -0.32], "O29": [8.3, 7.37, 7.73], "O31": [3.47, 6.88, 9.78], "O34": [3.21, 9.9, 2.9], "O36": [-1.08, 8.95, 6.23], "O37": [4.51, 9.04, 0.31], "O39": [10.17, 5.81, 8.35], "O40": [9.65, 8.9, 1.2], "O41": [6.45, 8.27, 2.19], "O43": [5.05, 7.88, 7.4], "O44": [5.44, 0.12, 3.42], "O45": [6.99, 9.16, 9.58], "O50": [1.58, 9.49, 5.4], "O51": [8.73, 10.2, 3.74], "O53": [6.81, 10.29, 6.26], "O54": [0.32, 11.12, 2.84], "O55": [2.53, 1.15, 10.55], "O57": [6.81, 7.62, 5.05], "O58": [8.43, 1.8, 2.04], "O60": [7.63, 2.21, 9.74], "O61": [5.22, 0.47, 8.62], "O62": [8.51, 2.72, 6.8], "Sn65": [9.01, 2.63, 0.32], "Sn68": [5.49, 9.97, 1.81], "Sn71": [7.29, 3.66, 8.06], "Sn78": [6.84, 0.36, 9.72], "Sn80": [0.38, 7.54, 1.56], "Sn83": [8.37, 5.96, 9.26], "Zn85": [5.38, 8.01, 9.35], "Zn87": [5.53, 6.01, 7.38], "Zn88": [5.92, 4.85, 0.22], "Zn91": [5.69, 3.76, 5.11], "Zn92": [4.76, 1.32, 7.0], "Zn94": [1.56, 1.92, 9.06], "Zn95": [7.77, 8.36, 0.54], "Zn96": [8.65, 5.49, 1.88], "Zn98": [1.94, 10.6, 1.44], "Zn99": [7.8, -1.56, 7.42], "Zn100": [8.04, 6.13, 5.42], "H105": [5.84, 2.76, 7.67]}}]}